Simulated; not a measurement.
{"formula": "FeSi4As4", "space_group": "P1", "property": "point defect", "of": {"defect": "Se on As's site", "site": ["As", "1a", 0.1617, 0.0223, 0.3142]}, "method": {"name": "r²SCAN supercell at one k-point, searched from several starting structures in PBEsol, corrected for its size, and set against HSE06's band edges", "program": "VASP 6.6.1, with our DFT code for the band edges and the permittivity, and pydefect 0.10.1 for the correction"}, "notes": ["This method can miss carriers that trap themselves on low-spin Co in its oxides, so it may miss one on Fe here, and a shallow level may in truth be deep.", "Only the nearest neighbours are listed, so longer bonds may be left out. HSE06 may make the gap of a non-magnetic compound of Fe far too wide, as it does pyrite's by over 1 eV, so levels may lie nearer one edge or both than is given. The edges' error also passes into the formation energies of charged states, and of those with a shallow or localised carrier.", "The remaining notes are on the crystal's structure and ground state.", "r²SCAN puts the magnetic metals Cr, Fe and Co too low in energy beside many of their compounds, so one that has been made can seem unstable, most of all where that element is among its competing phases.", "The gap in r²SCAN is typically 20 to 30% too narrow, by our tests."], "caution": "Some of these results are doubtful; see the notes after them.", "structure": {"cell": {"a": 5.073, "b": 5.781, "c": 6.3, "alpha": 85.16, "beta": 68.42, "gamma": 70.17}, "sites": [["Fe", "1a", 0, 0, 0], ["Si", "1a", 0.2402, 0.3536, 0.4351], ["Si", "1a", 0.3345, 0.6206, 0.8926], ["Si", "1a", 0.6936, 0.7943, 0.2132], ["Si", "1a", 0.8551, 0.98, 0.7082], ["As", "1a", 0.1617, 0.0223, 0.3142], ["As", "1a", 0.3335, 0.2321, 0.7744], ["As", "1a", 0.6372, 0.4163, 0.1194], ["As", "1a", 0.7621, 0.6573, 0.5694]], "relaxed_in": "r²SCAN", "starting_structure": "a calculated one from the Alexandria database"}, "values": {"host_band_gap_eV": 1.75, "stable_charges": [1, 0], "transition_levels": [{"charges": "+1/0", "above_valence_band_eV": 1.71, "below_conduction_band_eV": 0.03, "kind": "shallow donor"}], "formation_energy_with_fermi_level_at_valence_band_top_eV": {"+1": -0.32, "0": 1.39, "-1": 3.31}, "formation_energy_with_fermi_level_in_mid_gap_eV": 0.55, "growth_for_these_energies": {"favours_the_defect": "most", "chemical_potentials_from_elements_at_0_K_eV": {"Se": -0.67, "As": -0.04}, "in_equilibrium_with": ["the phases into which the crystal would decompose, in its place", "solid SiAs₂ from the Materials Project", "solid SiAsSe (structure by analogy)"]}}, "ground_state": {"method": "r²SCAN", "program": "our DFT code", "energy_above_hull_meV_per_atom": 82, "magnetic_order": "none"}, "notes_on_the_results": {"notes": ["Charges from +1 to −1 were calculated, in a supercell of 54 atoms whose images lie 9.8 Å apart. There, at one mean-value k-point, away from Γ, VASP relaxed 14 defect structures with PBEsol, and then, with r²SCAN, the best at each charge that the defect held. A relaxation stops, often at its first step in the second functional, once it is predicted to gain under 4 meV more in the first or 8 meV in the second, and that gain is counted. One that runs out of steps may have up to 50 meV left. The size correction (after Kumagai and Oba) uses a static permittivity of 18 to 21 by axis. Of three sites it is on the one that is lowest at a charge of +1, by 0.07 and 0.08 eV in PBEsol. Its other charges were started only there, and on another site its levels may differ. Of the four sites that As has, only three were calculated.", "Aligned by the mean electrostatic potential, HSE06's valence-band top lies 0.50 eV below r²SCAN's, and its conduction-band bottom 0.06 eV above r²SCAN's, whose gap is 1.18 eV with the supercell's settings. Unless it is said below, a deep level stays put while those edges move, so its depth changes by that edge's shift.", "The level (+1/0) is shallow: no deeper state of its electron was found by a search that began in PBEsol, and a hydrogen-like model with a calculated band mass of 0.9 free-electron masses binds it by roughly 0.033 eV. No negative state was found to be stable in the gap (though the crossing (+1/−1) lies only 0.07 eV inside the conduction band).", "At a charge of +1, it has 3 Si at 2.33 to 2.53 Å and 1 Fe at 2.46 Å, where As had 3 Si at 2.32 to 2.44 Å and 1 Fe at 2.43 Å.", "At a charge of −1 it or the atoms near it can rearrange, but the best such structure that was found misses being stable by 0.18 eV where it comes nearest: it has 2 Si at 2.39 to 2.46 Å and 1 Fe at 2.49 Å, where As had 3 Si at 2.32 to 2.44 Å and 1 Fe at 2.43 Å (of which 1 Si is now 3.25 Å away), and one Si atom has moved 1.0 Å away from the defect's site.", "These energies put the crystal 82 meV per atom above its competing phases of other formulas, so it is taken as level with them, which narrows the chemical potentials' range or fixes them.", "With the Fermi level less than 0.32 eV above the valence-band top its energy is below zero, so it would form until it had pushed the Fermi level back. No growth is in equilibrium with so unstable a crystal. Its own atoms' chemical potentials are on average 0.08 eV higher than those that are used, and one element's may be many times that, which would shift the formation energies, but not the levels."], "on_the_method": {"known_error": "Twenty donors' levels were 0.15 eV from measured ones on average, but the seven deeper than 0.1 eV were 0.4 off and the worst 1.4; formation energies were 0.5 eV off for Schottky and Frenkel pairs, nearly all in halides, and a like calculation of neutral oxygen vacancies was 0.8 eV off."}}, "run_times": {"this_property": ["Our DFT code, r²SCAN single point (9 atoms, 75 k-points): 14 s on 4 vCPUs (AMD EPYC).", "Our DFT code, HSE06 single point with band energies (9 atoms, 120 k-points, bands at 8 k-points): 4.3 min on 16 vCPUs (AMD EPYC).", "Our DFT code, r²SCAN single point with band energies (9 atoms, 150 k-points, bands at 4 k-points): 14 s on 4 vCPUs (AMD EPYC).", "Our DFT code, r²SCAN DFPT Γ-point phonons, permittivity and Born charges with their ground state (9 atoms, 150 k-points, further k-points of its own for the field's response): 55 s on 16 vCPUs (AMD EPYC).", "pydefect, finite-size charge corrections, 13 runs: 2 to 4 s each on 4 vCPUs (AMD EPYC), summing to 31 s.", "Its runs, timed or not, include those on the perfect crystal, and any on an element, but not those behind its hull of competing phases."]}}